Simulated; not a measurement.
{"series": "Exchange of hydroxide, oxide or water for HF, to give M(V) with 4 × fluoride, at a net charge of 0", "what_changes": "the element M", "about": "These values are gathered from the members' own records, and the series may have further members that aren't given here. A pair of members is compared in the methods that have both. The methods disagree on it if two put it in opposite orders, each by more than any stated margin, and it's otherwise too close to tell if one is within that margin. Signs are counted likewise. A percentage is null where the mean size is within the margin. Agreement between methods doesn't show that they're right.", "quantities": [{"quantity": "log₁₀ K of exchange, with no outer waters", "methods_and_checks": ["Single points in def2-TZVPD and SMD water, with any CCSD(T) in a local approximation (DLPNO) and near its basis limit, on B3LYP-D4's structures and vibrations of the lowest forms that a learned potential proposed, at 25 °C. Each species' form was chosen by ωB97M-V, allowing for outer waters, and so needn't be its lowest without them, or in another method. We found too few measured constants of this sort to check it. As a rough guide, this is the check of our binding constants. Against 553 binding constants that were measured, or follow from measured constants, ωB97M-V's values with no outer waters were 9.3 powers of ten off on average (185% of their mean size), with a mean error of +9.3.", {"for": ["V", "Nb", "Ta"], "about": "The local approximation can err more for a metal's oxo ions than for other species. On seven such reactions it was within 0.04 eV of canonical CCSD(T) for four, and off by 1.0, 2.2 and 2.3 powers of ten for the rest, the last being for HMnO₄'s pKa with no outer waters, which it puts at −2.0 against the canonical −4.3 (about 50% off)."}], "members": [{"member": "V", "note": "[VOF₃(H₂O)₂] + HF ⇌ [VOF₃(HF)(H₂O)] + H₂O.", "ωB97M-V": -3.0, "PBE0-D3(BJ)": -2.8, "r²SCAN-D4": -3.0, "LC-ωPBE-D3(BJ)": -2.8}, {"member": "Nb", "note": "[NbOF₃(H₂O)₂] + HF ⇌ [NbF₄(OH)(H₂O)] + H₂O. Its record lists a doubt.", "ωB97M-V": 2.2, "PBE0-D3(BJ)": 2.1, "r²SCAN-D4": 3.8, "LC-ωPBE-D3(BJ)": 2.9}, {"member": "Mo", "note": "[MoOF₃(H₂O)₂] + HF ⇌ [MoOF₃(HF)(H₂O)] + H₂O.", "ωB97M-V": -5.0, "PBE0-D3(BJ)": -4.8, "r²SCAN-D4": -4.7, "LC-ωPBE-D3(BJ)": -5.1}, {"member": "Ta", "note": "[TaF₃(OH)₂(H₂O)] + HF ⇌ [TaF₄(OH)(H₂O)] + H₂O.", "ωB97M-V": 8.5, "PBE0-D3(BJ)": 8.2, "r²SCAN-D4": 8.9, "LC-ωPBE-D3(BJ)": 8.9, "CCSD(T)": 8.4}, {"member": "W", "note": "[WOF₃(H₂O)₂] + HF ⇌ [WF₄(OH)(H₂O)] + H₂O.", "ωB97M-V": -2.3, "PBE0-D3(BJ)": -2.2, "r²SCAN-D4": -1.0, "LC-ωPBE-D3(BJ)": -1.2}]}, {"quantity": "the product's shortest bond from the centre to that ligand, in Å", "methods_and_checks": ["B3LYP-D4 in C-PCM water, with no outer waters. Each species' form was chosen by ωB97M-V, allowing for outer waters, and so needn't be its lowest without them, or in another method."], "members": [{"member": "V", "note": "In [VOF₃(HF)(H₂O)].", "B3LYP-D4": 1.766}, {"member": "Nb", "note": "In [NbF₄(OH)(H₂O)].", "B3LYP-D4": 1.91}, {"member": "Mo", "note": "In [MoOF₃(HF)(H₂O)].", "B3LYP-D4": 1.915}, {"member": "Ta", "note": "In [TaF₄(OH)(H₂O)].", "B3LYP-D4": 1.922}, {"member": "W", "note": "In [WF₄(OH)(H₂O)].", "B3LYP-D4": 1.9}]}, {"quantity": "log₁₀ K of exchange, with 12 outer waters", "methods_and_checks": ["Single points in def2-TZVPD and SMD water, with any CCSD(T) in a local approximation (DLPNO) and near its basis limit, on B3LYP-D4's structures and vibrations of the lowest forms that a learned potential proposed, at 25 °C. Any CCSD(T) has ωB97M-V's outer waters. All methods share their arrangements, which scatter by about 6 kJ/mol a solute, so small differences between members may be chance. We found too few measured constants of this sort to check it. As a rough guide, this is the check of our binding constants. Against 553 binding constants that were measured, or follow from measured constants, ωB97M-V's values with 12 outer waters were 2.5 powers of ten off on average (50% of their mean size), with a mean error of +1.8.", "The local approximation can err more for a metal's oxo ions than for other species. On seven such reactions it was within 0.04 eV of canonical CCSD(T) for four, and off by 1.0, 2.2 and 2.3 powers of ten for the rest, the last being for HMnO₄'s pKa with no outer waters, which it puts at −2.0 against the canonical −4.3 (about 50% off)."], "members": [{"member": "Nb", "note": "[NbOF₃(H₂O)₂] + HF ⇌ [NbF₄(OH)(H₂O)] + H₂O. Its record lists a doubt.", "ωB97M-V": -0.6, "PBE0-D3(BJ)": 0.2, "r²SCAN-D4": 0.7}, {"member": "Ta", "note": "[TaF₃(OH)₂(H₂O)] + HF ⇌ [TaF₄(OH)(H₂O)] + H₂O.", "ωB97M-V": 4.7, "PBE0-D3(BJ)": 4.4, "CCSD(T)": 4.7}]}]}